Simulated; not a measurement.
{"series": "On α-AlF₃(01-12) with one added AlF₃ unit, one Al atom takes one C₂H₅ after another", "what_changes": "their number", "about": "These values are gathered from the members' own records, and the series may have further members that aren't given here. A pair of members is compared in the methods that have both. The methods disagree on it if two put it in opposite orders, each by more than any stated margin, and it's otherwise too close to tell if one is within that margin. Signs are counted likewise. A percentage is null where the mean size is within the margin. Agreement between methods doesn't show that they're right.", "quantities": [{"quantity": "the energy to take up the last ligand from its acid, in eV", "methods_and_checks": ["A model of a step in thermal atomic layer etching. Materials and reagents are varied systematically, so this pair needn't be a known or workable etch. Each value is the energy of its equation's right side less the left, so a large positive one is a very unfavourable step. What isn't in square brackets is a gas. Each gas is the one written molecule, though some would condense or form dimers, as those of Al and Ga do strongly. Plane-wave PAW DFT, with no zero-point terms. Learned potentials proposed the structures, r²SCAN+rVV10 converged them, and any other method is a single point on those. RPBE has no dispersion term, so can put a state that dispersion binds, as it does a large adsorbed molecule, far too high. This sort missed our check against the temperatures at which chlorosilanes and TiCl₄ begin to etch fluoride powders, which tests only an order. Over 17 cases, the energy of an atom's whole removal from one flat face in r²SCAN+rVV10 put 28 of 38 like pairs (74%) in the measured order, where the mark was 75% and chance gives 50%. Those cases rest on seven slabs, and no other ligand or sort of surface was tested. With two or more ligands on the atom, one search alone can miss a far lower form. "], "members": [{"member": "1", "note": "[surface] + C₂H₆ → [Al with 1 C₂H₅] + HF.", "r²SCAN+rVV10": 1.96, "HSE06-D3(BJ)": 1.79, "rev-vdW-DF2": 1.81, "RPBE": 1.84, "ωB97M-V": 1.85}, {"member": "2", "note": "[Al with 1 C₂H₅] + C₂H₆ → [Al with 2 C₂H₅] + HF. With 2 C₂H₅, the Al atom has moved 2.3 Å from its site.", "r²SCAN+rVV10": 2.46, "HSE06-D3(BJ)": 2.29, "rev-vdW-DF2": 2.27, "RPBE": 2.52, "ωB97M-V": 2.36}, {"member": "3", "note": "[Al with 2 C₂H₅] + C₂H₆ → [Al with 3 C₂H₅] + HF. With 2 C₂H₅, the Al atom has moved 2.3 Å from its site. With 3 C₂H₅, the Al atom has moved 2.3 Å from its site, and is already partly removed. By DFT, the surface with 3 C₂H₅ on its Al atom and 3 F fewer is metastable by about 0.8 eV.", "r²SCAN+rVV10": 3.04, "HSE06-D3(BJ)": 2.83, "rev-vdW-DF2": 2.85, "RPBE": 3.06, "ωB97M-V": 2.95}], "agreement": {"margin": 0.03, "all methods but RPBE": {"on_each_member's_sign": {"agree": 3, "disagree": 0}, "on_each_pair's_order": {"agree": 3, "disagree": 0}}, "all methods": {"on_each_member's_sign": {"agree": 3, "disagree": 0}, "on_each_pair's_order": {"agree": 3, "disagree": 0}}, "HSE06-D3(BJ) against r²SCAN+rVV10": {"on_each_member's_sign": {"agree": 3, "disagree": 0}, "on_each_pair's_order": {"agree": 3, "disagree": 0}, "mean_difference": -0.183, "mean_absolute_difference_as_percent_of_the_mean_size": 7.4, "mean_absolute_difference_in_changes_between_members_as_percent_of_their_mean_size": 3.7}, "rev-vdW-DF2 against r²SCAN+rVV10": {"on_each_member's_sign": {"agree": 3, "disagree": 0}, "on_each_pair's_order": {"agree": 3, "disagree": 0}, "mean_difference": -0.177, "mean_absolute_difference_as_percent_of_the_mean_size": 7.1, "mean_absolute_difference_in_changes_between_members_as_percent_of_their_mean_size": 3.7}, "ωB97M-V against r²SCAN+rVV10": {"on_each_member's_sign": {"agree": 3, "disagree": 0}, "on_each_pair's_order": {"agree": 3, "disagree": 0}, "mean_difference": -0.1, "mean_absolute_difference_as_percent_of_the_mean_size": 4.0, "mean_absolute_difference_in_changes_between_members_as_percent_of_their_mean_size": 1.9}, "RPBE against r²SCAN+rVV10": {"on_each_member's_sign": {"agree": 3, "disagree": 0}, "on_each_pair's_order": {"agree": 3, "disagree": 0}, "mean_difference": -0.0133, "mean_absolute_difference_as_percent_of_the_mean_size": 2.7, "mean_absolute_difference_in_changes_between_members_as_percent_of_their_mean_size": 16.7}}}, {"quantity": "the energy for the atom to leave with its ligands, in eV", "methods_and_checks": ["A model of a step in thermal atomic layer etching. Materials and reagents are varied systematically, so this pair needn't be a known or workable etch. Each value is the energy of its equation's right side less the left, so a large positive one is a very unfavourable step. What isn't in square brackets is a gas. Each gas is the one written molecule, though some would condense or form dimers, as those of Al and Ga do strongly. Plane-wave PAW DFT, with no zero-point terms. Learned potentials proposed the structures, r²SCAN+rVV10 converged them, and any other method is a single point on those. RPBE has no dispersion term, so can put a state that dispersion binds, as it does a large adsorbed molecule, far too high. This sort missed our check against the temperatures at which chlorosilanes and TiCl₄ begin to etch fluoride powders, which tests only an order. Over 17 cases, the energy of an atom's whole removal from one flat face in r²SCAN+rVV10 put 28 of 38 like pairs (74%) in the measured order, where the mark was 75% and chance gives 50%. Those cases rest on seven slabs, and no other ligand or sort of surface was tested. With two or more ligands on the atom, one search alone can miss a far lower form. "], "members": [{"member": "1", "note": "[Al with 1 C₂H₅] → [vacancy] + AlF₂(C₂H₅).", "r²SCAN+rVV10": 3.42, "HSE06-D3(BJ)": 3.13, "rev-vdW-DF2": 2.8, "RPBE": 1.72, "ωB97M-V": 3.26}, {"member": "2", "note": "[Al with 2 C₂H₅] → [vacancy] + AlF(C₂H₅)₂. With 2 C₂H₅, the Al atom has moved 2.3 Å from its site.", "r²SCAN+rVV10": 3.11, "HSE06-D3(BJ)": 2.85, "rev-vdW-DF2": 2.59, "RPBE": 1.24, "ωB97M-V": 2.99}, {"member": "3", "note": "[Al with 3 C₂H₅] → [vacancy] + Al(C₂H₅)₃. With 3 C₂H₅, the Al atom has moved 2.3 Å from its site, and is already partly removed. By DFT, the surface with 3 C₂H₅ on its Al atom and 3 F fewer is metastable by about 0.8 eV.", "r²SCAN+rVV10": 2.32, "HSE06-D3(BJ)": 2.15, "rev-vdW-DF2": 1.92, "RPBE": 0.38, "ωB97M-V": 2.23}], "agreement": {"margin": 0.03, "all methods but RPBE": {"on_each_member's_sign": {"agree": 3, "disagree": 0}, "on_each_pair's_order": {"agree": 3, "disagree": 0}}, "all methods": {"on_each_member's_sign": {"agree": 3, "disagree": 0}, "on_each_pair's_order": {"agree": 3, "disagree": 0}}, "HSE06-D3(BJ) against r²SCAN+rVV10": {"on_each_member's_sign": {"agree": 3, "disagree": 0}, "on_each_pair's_order": {"agree": 3, "disagree": 0}, "mean_difference": -0.24, "mean_absolute_difference_as_percent_of_the_mean_size": 8.1, "mean_absolute_difference_in_changes_between_members_as_percent_of_their_mean_size": 10.9}, "rev-vdW-DF2 against r²SCAN+rVV10": {"on_each_member's_sign": {"agree": 3, "disagree": 0}, "on_each_pair's_order": {"agree": 3, "disagree": 0}, "mean_difference": -0.513, "mean_absolute_difference_as_percent_of_the_mean_size": 17.4, "mean_absolute_difference_in_changes_between_members_as_percent_of_their_mean_size": 20.0}, "ωB97M-V against r²SCAN+rVV10": {"on_each_member's_sign": {"agree": 3, "disagree": 0}, "on_each_pair's_order": {"agree": 3, "disagree": 0}, "mean_difference": -0.123, "mean_absolute_difference_as_percent_of_the_mean_size": 4.2, "mean_absolute_difference_in_changes_between_members_as_percent_of_their_mean_size": 6.4}, "RPBE against r²SCAN+rVV10": {"on_each_member's_sign": {"agree": 3, "disagree": 0}, "on_each_pair's_order": {"agree": 3, "disagree": 0}, "mean_difference": -1.84, "mean_absolute_difference_as_percent_of_the_mean_size": 62.3, "mean_absolute_difference_in_changes_between_members_as_percent_of_their_mean_size": 21.8}}}, {"quantity": "the energy of the whole removal from this site, in eV", "methods_and_checks": ["A model of a step in thermal atomic layer etching. Materials and reagents are varied systematically, so this pair needn't be a known or workable etch. Each value is the energy of its equation's right side less the left, so a large positive one is a very unfavourable step. What isn't in square brackets is a gas. Each gas is the one written molecule, though some would condense or form dimers, as those of Al and Ga do strongly. Plane-wave PAW DFT, with no zero-point terms. Learned potentials proposed the structures, r²SCAN+rVV10 converged them, and any other method is a single point on those. RPBE has no dispersion term, so can put a state that dispersion binds, as it does a large adsorbed molecule, far too high. This sort missed our check against the temperatures at which chlorosilanes and TiCl₄ begin to etch fluoride powders, which tests only an order. Over 17 cases, the energy of an atom's whole removal from one flat face in r²SCAN+rVV10 put 28 of 38 like pairs (74%) in the measured order, where the mark was 75% and chance gives 50%. Those cases rest on seven slabs, and no other ligand or sort of surface was tested. With two or more ligands on the atom, one search alone can miss a far lower form. "], "members": [{"member": "1", "note": "[surface] + C₂H₆ → [vacancy] + AlF₂(C₂H₅) + HF.", "r²SCAN+rVV10": 5.38, "HSE06-D3(BJ)": 4.92, "rev-vdW-DF2": 4.61, "RPBE": 3.56, "ωB97M-V": 5.11}, {"member": "2", "note": "[surface] + 2 C₂H₆ → [vacancy] + AlF(C₂H₅)₂ + 2 HF.", "r²SCAN+rVV10": 7.52, "HSE06-D3(BJ)": 6.94, "rev-vdW-DF2": 6.66, "RPBE": 5.61, "ωB97M-V": 7.2}, {"member": "3", "note": "[surface] + 3 C₂H₆ → [vacancy] + Al(C₂H₅)₃ + 3 HF.", "r²SCAN+rVV10": 9.78, "HSE06-D3(BJ)": 9.06, "rev-vdW-DF2": 8.84, "RPBE": 7.81, "ωB97M-V": 9.4}], "agreement": {"margin": 0.03, "all methods but RPBE": {"on_each_member's_sign": {"agree": 3, "disagree": 0}, "on_each_pair's_order": {"agree": 3, "disagree": 0}}, "all methods": {"on_each_member's_sign": {"agree": 3, "disagree": 0}, "on_each_pair's_order": {"agree": 3, "disagree": 0}}, "HSE06-D3(BJ) against r²SCAN+rVV10": {"on_each_member's_sign": {"agree": 3, "disagree": 0}, "on_each_pair's_order": {"agree": 3, "disagree": 0}, "mean_difference": -0.587, "mean_absolute_difference_as_percent_of_the_mean_size": 7.8, "mean_absolute_difference_in_changes_between_members_as_percent_of_their_mean_size": 5.9}, "rev-vdW-DF2 against r²SCAN+rVV10": {"on_each_member's_sign": {"agree": 3, "disagree": 0}, "on_each_pair's_order": {"agree": 3, "disagree": 0}, "mean_difference": -0.857, "mean_absolute_difference_as_percent_of_the_mean_size": 11.3, "mean_absolute_difference_in_changes_between_members_as_percent_of_their_mean_size": 3.9}, "ωB97M-V against r²SCAN+rVV10": {"on_each_member's_sign": {"agree": 3, "disagree": 0}, "on_each_pair's_order": {"agree": 3, "disagree": 0}, "mean_difference": -0.323, "mean_absolute_difference_as_percent_of_the_mean_size": 4.3, "mean_absolute_difference_in_changes_between_members_as_percent_of_their_mean_size": 2.5}, "RPBE against r²SCAN+rVV10": {"on_each_member's_sign": {"agree": 3, "disagree": 0}, "on_each_pair's_order": {"agree": 3, "disagree": 0}, "mean_difference": -1.9, "mean_absolute_difference_as_percent_of_the_mean_size": 25.1, "mean_absolute_difference_in_changes_between_members_as_percent_of_their_mean_size": 3.4}}}, {"quantity": "the energy of the whole removal from the bulk crystal, in eV", "methods_and_checks": ["A model of a step in thermal atomic layer etching. Materials and reagents are varied systematically, so this pair needn't be a known or workable etch. Each value is the energy of its equation's right side less the left, so a large positive one is a very unfavourable step. What isn't in square brackets is a gas. Each gas is the one written molecule, though some would condense or form dimers, as those of Al and Ga do strongly. Plane-wave PAW DFT, with no zero-point terms. Learned potentials proposed the structures, r²SCAN+rVV10 converged them, and any other method is a single point on those. RPBE has no dispersion term, so can put a state that dispersion binds, as it does a large adsorbed molecule, far too high. This sort missed our check against the temperatures at which chlorosilanes and TiCl₄ begin to etch fluoride powders, which tests only an order. Over 17 cases, the energy of an atom's whole removal from one flat face in r²SCAN+rVV10 put 28 of 38 like pairs (74%) in the measured order, where the mark was 75% and chance gives 50%. Those cases rest on seven slabs, and no other ligand or sort of surface was tested. With two or more ligands on the atom, one search alone can miss a far lower form. "], "members": [{"member": "1", "note": "[Al's share of the crystal] + C₂H₆ → AlF₂(C₂H₅) + HF.", "r²SCAN+rVV10": 5.3, "HSE06-D3(BJ)": 4.87, "rev-vdW-DF2": 4.59, "RPBE": 3.56, "ωB97M-V": 5.05}, {"member": "2", "note": "[Al's share of the crystal] + 2 C₂H₆ → AlF(C₂H₅)₂ + 2 HF.", "r²SCAN+rVV10": 7.44, "HSE06-D3(BJ)": 6.88, "rev-vdW-DF2": 6.64, "RPBE": 5.61, "ωB97M-V": 7.13}, {"member": "3", "note": "[Al's share of the crystal] + 3 C₂H₆ → Al(C₂H₅)₃ + 3 HF.", "r²SCAN+rVV10": 9.7, "HSE06-D3(BJ)": 9.01, "rev-vdW-DF2": 8.82, "RPBE": 7.81, "ωB97M-V": 9.33}], "agreement": {"margin": 0.03, "all methods but RPBE": {"on_each_member's_sign": {"agree": 3, "disagree": 0}, "on_each_pair's_order": {"agree": 3, "disagree": 0}}, "all methods": {"on_each_member's_sign": {"agree": 3, "disagree": 0}, "on_each_pair's_order": {"agree": 3, "disagree": 0}}, "HSE06-D3(BJ) against r²SCAN+rVV10": {"on_each_member's_sign": {"agree": 3, "disagree": 0}, "on_each_pair's_order": {"agree": 3, "disagree": 0}, "mean_difference": -0.56, "mean_absolute_difference_as_percent_of_the_mean_size": 7.5, "mean_absolute_difference_in_changes_between_members_as_percent_of_their_mean_size": 5.9}, "rev-vdW-DF2 against r²SCAN+rVV10": {"on_each_member's_sign": {"agree": 3, "disagree": 0}, "on_each_pair's_order": {"agree": 3, "disagree": 0}, "mean_difference": -0.797, "mean_absolute_difference_as_percent_of_the_mean_size": 10.7, "mean_absolute_difference_in_changes_between_members_as_percent_of_their_mean_size": 3.9}, "ωB97M-V against r²SCAN+rVV10": {"on_each_member's_sign": {"agree": 3, "disagree": 0}, "on_each_pair's_order": {"agree": 3, "disagree": 0}, "mean_difference": -0.31, "mean_absolute_difference_as_percent_of_the_mean_size": 4.1, "mean_absolute_difference_in_changes_between_members_as_percent_of_their_mean_size": 2.7}, "RPBE against r²SCAN+rVV10": {"on_each_member's_sign": {"agree": 3, "disagree": 0}, "on_each_pair's_order": {"agree": 3, "disagree": 0}, "mean_difference": -1.82, "mean_absolute_difference_as_percent_of_the_mean_size": 24.3, "mean_absolute_difference_in_changes_between_members_as_percent_of_their_mean_size": 3.4}}}, {"quantity": "the energy to take up the last ligand from another reagent, in eV", "methods_and_checks": ["A model of a step in thermal atomic layer etching. Materials and reagents are varied systematically, so this pair needn't be a known or workable etch. Each value is the energy of its equation's right side less the left, so a large positive one is a very unfavourable step. What isn't in square brackets is a gas. Each gas is the one written molecule, though some would condense or form dimers, as those of Al and Ga do strongly. Plane-wave PAW DFT, with no zero-point terms. Learned potentials proposed the structures, r²SCAN+rVV10 converged them, and any other method is a single point on those. RPBE has no dispersion term, so can put a state that dispersion binds, as it does a large adsorbed molecule, far too high. This sort missed our check against the temperatures at which chlorosilanes and TiCl₄ begin to etch fluoride powders, which tests only an order. Over 17 cases, the energy of an atom's whole removal from one flat face in r²SCAN+rVV10 put 28 of 38 like pairs (74%) in the measured order, where the mark was 75% and chance gives 50%. Those cases rest on seven slabs, and no other ligand or sort of surface was tested. With two or more ligands on the atom, one search alone can miss a far lower form. "], "members": [{"member": "1", "note": "[surface] + Zn(C₂H₅)₂ → [Al with 1 C₂H₅] + ZnF(C₂H₅).", "r²SCAN+rVV10": 0.64, "HSE06-D3(BJ)": 0.57, "rev-vdW-DF2": 0.54, "RPBE": 0.56, "ωB97M-V": 0.59}, {"member": "2", "note": "[Al with 1 C₂H₅] + Zn(C₂H₅)₂ → [Al with 2 C₂H₅] + ZnF(C₂H₅). With 2 C₂H₅, the Al atom has moved 2.3 Å from its site.", "r²SCAN+rVV10": 1.14, "HSE06-D3(BJ)": 1.07, "rev-vdW-DF2": 1.0, "RPBE": 1.24, "ωB97M-V": 1.09}, {"member": "3", "note": "[Al with 2 C₂H₅] + Zn(C₂H₅)₂ → [Al with 3 C₂H₅] + ZnF(C₂H₅). With 2 C₂H₅, the Al atom has moved 2.3 Å from its site. With 3 C₂H₅, the Al atom has moved 2.3 Å from its site, and is already partly removed. By DFT, the surface with 3 C₂H₅ on its Al atom and 3 F fewer is metastable by about 0.8 eV.", "r²SCAN+rVV10": 1.72, "HSE06-D3(BJ)": 1.61, "rev-vdW-DF2": 1.58, "RPBE": 1.78, "ωB97M-V": 1.69}], "agreement": {"margin": 0.03, "all methods but RPBE": {"on_each_member's_sign": {"agree": 3, "disagree": 0}, "on_each_pair's_order": {"agree": 3, "disagree": 0}}, "all methods": {"on_each_member's_sign": {"agree": 3, "disagree": 0}, "on_each_pair's_order": {"agree": 3, "disagree": 0}}, "HSE06-D3(BJ) against r²SCAN+rVV10": {"on_each_member's_sign": {"agree": 3, "disagree": 0}, "on_each_pair's_order": {"agree": 3, "disagree": 0}, "mean_difference": -0.0833, "mean_absolute_difference_as_percent_of_the_mean_size": 7.1, "mean_absolute_difference_in_changes_between_members_as_percent_of_their_mean_size": 3.7}, "rev-vdW-DF2 against r²SCAN+rVV10": {"on_each_member's_sign": {"agree": 3, "disagree": 0}, "on_each_pair's_order": {"agree": 3, "disagree": 0}, "mean_difference": -0.127, "mean_absolute_difference_as_percent_of_the_mean_size": 10.9, "mean_absolute_difference_in_changes_between_members_as_percent_of_their_mean_size": 3.7}, "ωB97M-V against r²SCAN+rVV10": {"on_each_member's_sign": {"agree": 3, "disagree": 0}, "on_each_pair's_order": {"agree": 3, "disagree": 0}, "mean_difference": -0.0433, "mean_absolute_difference_as_percent_of_the_mean_size": 3.7, "mean_absolute_difference_in_changes_between_members_as_percent_of_their_mean_size": 1.9}, "RPBE against r²SCAN+rVV10": {"on_each_member's_sign": {"agree": 3, "disagree": 0}, "on_each_pair's_order": {"agree": 3, "disagree": 0}, "mean_difference": 0.0267, "mean_absolute_difference_as_percent_of_the_mean_size": 6.9, "mean_absolute_difference_in_changes_between_members_as_percent_of_their_mean_size": 16.7}}}, {"quantity": "the energy of the whole removal from this site by that reagent, in eV", "methods_and_checks": ["A model of a step in thermal atomic layer etching. Materials and reagents are varied systematically, so this pair needn't be a known or workable etch. Each value is the energy of its equation's right side less the left, so a large positive one is a very unfavourable step. What isn't in square brackets is a gas. Each gas is the one written molecule, though some would condense or form dimers, as those of Al and Ga do strongly. Plane-wave PAW DFT, with no zero-point terms. Learned potentials proposed the structures, r²SCAN+rVV10 converged them, and any other method is a single point on those. RPBE has no dispersion term, so can put a state that dispersion binds, as it does a large adsorbed molecule, far too high. This sort missed our check against the temperatures at which chlorosilanes and TiCl₄ begin to etch fluoride powders, which tests only an order. Over 17 cases, the energy of an atom's whole removal from one flat face in r²SCAN+rVV10 put 28 of 38 like pairs (74%) in the measured order, where the mark was 75% and chance gives 50%. Those cases rest on seven slabs, and no other ligand or sort of surface was tested. With two or more ligands on the atom, one search alone can miss a far lower form. "], "members": [{"member": "1", "note": "[surface] + Zn(C₂H₅)₂ → [vacancy] + AlF₂(C₂H₅) + ZnF(C₂H₅).", "r²SCAN+rVV10": 4.06, "HSE06-D3(BJ)": 3.71, "rev-vdW-DF2": 3.34, "RPBE": 2.28, "ωB97M-V": 3.85}, {"member": "2", "note": "[surface] + 2 Zn(C₂H₅)₂ → [vacancy] + AlF(C₂H₅)₂ + 2 ZnF(C₂H₅).", "r²SCAN+rVV10": 4.88, "HSE06-D3(BJ)": 4.5, "rev-vdW-DF2": 4.13, "RPBE": 3.05, "ωB97M-V": 4.67}, {"member": "3", "note": "[surface] + 3 Zn(C₂H₅)₂ → [vacancy] + Al(C₂H₅)₃ + 3 ZnF(C₂H₅).", "r²SCAN+rVV10": 5.82, "HSE06-D3(BJ)": 5.41, "rev-vdW-DF2": 5.04, "RPBE": 3.96, "ωB97M-V": 5.61}], "agreement": {"margin": 0.03, "all methods but RPBE": {"on_each_member's_sign": {"agree": 3, "disagree": 0}, "on_each_pair's_order": {"agree": 3, "disagree": 0}}, "all methods": {"on_each_member's_sign": {"agree": 3, "disagree": 0}, "on_each_pair's_order": {"agree": 3, "disagree": 0}}, "HSE06-D3(BJ) against r²SCAN+rVV10": {"on_each_member's_sign": {"agree": 3, "disagree": 0}, "on_each_pair's_order": {"agree": 3, "disagree": 0}, "mean_difference": -0.38, "mean_absolute_difference_as_percent_of_the_mean_size": 7.7, "mean_absolute_difference_in_changes_between_members_as_percent_of_their_mean_size": 3.4}, "rev-vdW-DF2 against r²SCAN+rVV10": {"on_each_member's_sign": {"agree": 3, "disagree": 0}, "on_each_pair's_order": {"agree": 3, "disagree": 0}, "mean_difference": -0.75, "mean_absolute_difference_as_percent_of_the_mean_size": 15.2, "mean_absolute_difference_in_changes_between_members_as_percent_of_their_mean_size": 3.4}, "ωB97M-V against r²SCAN+rVV10": {"on_each_member's_sign": {"agree": 3, "disagree": 0}, "on_each_pair's_order": {"agree": 3, "disagree": 0}, "mean_difference": -0.21, "mean_absolute_difference_as_percent_of_the_mean_size": 4.3, "mean_absolute_difference_in_changes_between_members_as_percent_of_their_mean_size": 0.0}, "RPBE against r²SCAN+rVV10": {"on_each_member's_sign": {"agree": 3, "disagree": 0}, "on_each_pair's_order": {"agree": 3, "disagree": 0}, "mean_difference": -1.82, "mean_absolute_difference_as_percent_of_the_mean_size": 37.1, "mean_absolute_difference_in_changes_between_members_as_percent_of_their_mean_size": 4.5}}}]}